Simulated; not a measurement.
{"formula": "Cd4TeSe3", "space_group": "P-43m", "property": "point defect", "of": {"defect": "interstitial Se"}, "method": {"name": "r²SCAN+rVV10 supercell at one k-point, searched from several starting structures in PBEsol, corrected for its size, and set against HSE06's band edges, with the energies of the states that are stable or nearly so from a larger supercell of 96 atoms", "program": "VASP 6.6.1, with our DFT code for the band edges and the permittivity, and pydefect 0.10.1 for the correction", "known_error": "This sort of defect wasn't checked systematically, but donors' levels deeper than 0.1 eV were 0.4 eV from measured ones on average, and anion vacancies' 0.6 eV; formation energies were 0.5 eV off for Schottky and Frenkel pairs, nearly all in halides, and a like calculation of neutral oxygen vacancies was 0.8 eV off; those tests had no larger supercell."}, "notes": ["Charges from +4 to −2 were calculated, in a supercell of 48 atoms whose images lie 10.7 Å apart. There, at one mean-value k-point, away from Γ, VASP relaxed 38 defect structures with PBEsol, and then, with r²SCAN+rVV10, the best at each charge that the defect held. A relaxation stops, often at its first step in the second functional, once it is predicted to gain under 4 meV more in the first or 8 meV in the second, and that gain is counted. One that runs out of steps may have up to 50 meV left. The size correction (after Kumagai and Oba) uses a static permittivity of 10.2.", "The remaining notes are on the crystal's structure and ground state.", "Without spin–orbit coupling, a narrow gap in r²SCAN+rVV10 of a compound of Sb, Te, Hg or Tl can be too wide as well as too narrow.", "With spin–orbit coupling a gap in r²SCAN+rVV10 is usually too narrow, so it needn't be nearer the real one than the gap without."], "caution": "Some of these results are doubtful; see the notes after them.", "values": {"host_band_gap_eV": 1.4, "stable_charges": [2, 1, 0], "transition_levels": [{"charges": "+2/+1", "above_valence_band_eV": 0.08, "below_conduction_band_eV": 1.32}, {"charges": "+1/0", "above_valence_band_eV": 0.2, "below_conduction_band_eV": 1.2}], "formation_energy_with_fermi_level_at_valence_band_top_eV": {"+3": 2.23, "+2": 1.37, "+1": 1.45, "0": 1.65, "-1": 3.9}, "formation_energy_with_fermi_level_in_mid_gap_eV": 1.65, "growth_for_these_energies": {"favours_the_defect": "most", "chemical_potentials_from_elements_at_0_K_eV": {"Se": -0.42}, "in_equilibrium_with": ["the phases into which the crystal would decompose, in its place", "elemental Te", "solid CdSe from the Materials Project"]}, "opposite_growth": {"chemical_potentials_from_elements_at_0_K_eV": {"Se": -1.45}, "in_equilibrium_with": ["the phases into which the crystal would decompose, in its place", "elemental Cd", "solid CdTe from the Materials Project"], "adds_to_formation_energy_eV": 1.03}, "unpaired_electrons": {"+2": 0, "+1": 1, "0": 0}, "capture_of_a_carrier": {"charge_before": 1, "captures": "electron", "zero_phonon_line_eV": 1.2, "relaxation_energy_eV": 0.25, "mean_phonon_energy_meV": 21, "huang_rhys_factor": 12.0, "classical_barrier_to_nonradiative_capture_eV": 0.89, "emission_peak_if_radiative_eV": 0.95, "emission_width_at_300_K_eV": 0.28}}, "structure": {"cell": {"a": 6.206}, "sites": [["Cd", "4e", 0.2589, 0.2589, 0.2589], ["Te", "1a", 0, 0, 0], ["Se", "3c", 0, 0.5, 0.5]], "relaxed_in": "r²SCAN+rVV10", "starting_structure": "an ordered model of a disordered alloy, made by putting other elements into a structure from the Materials Project or the Crystallography Open Database and relaxing it with the learned potential PET-OMat"}, "ground_state": {"method": "r²SCAN+rVV10", "program": "our DFT code", "energy_above_hull_meV_per_atom": 11, "magnetic_order": "none"}, "notes_on_the_results": {"notes": ["Aligned by the mean electrostatic potential, HSE06's valence-band top lies 0.25 eV below r²SCAN+rVV10's, and its conduction-band bottom 0.23 eV above r²SCAN+rVV10's, whose gap is 0.92 eV with the supercell's settings. These values leave out spin–orbit coupling, which narrows the ground state's gap by 0.16 eV. Unless it is said below, a deep level stays put while those edges move, so its depth changes by that edge's shift.", "With r²SCAN+rVV10, VASP also relaxed the states that are stable or nearly so in a larger supercell, of 96 atoms whose images lie 15.2 Å apart, and corrected them likewise. That changed their energies by +0.03 eV at +2, −0.02 eV at +1 and +0.03 eV at 0. The results include those changes, while the structures, the relaxation that follows a capture and any other state's energy are the first cell's. Counting from the valence-band top, the first cell alone gave (+2/+1) at 0.14 eV; (+1/0) at 0.15 eV.", "At a charge of 0, it has 1 Se at 2.36 Å and 2 Cd at 2.61 to 2.65 Å, and one Se atom has moved 1.3 Å away from it. At a charge of +1, with one unpaired electron and 65% of the atoms' spin on two Se, it has 1 Se at 2.30 Å and 2 Cd at 2.67 to 2.78 Å, and one Se atom has moved 1.3 Å away from it. At a charge of +2, it has 1 Se at 2.38 Å, 1 Te at 2.67 Å and 1 Cd at 2.70 Å, and one Cd atom has moved 1.2 Å away from it.", "These energies put the crystal 11 meV per atom above its competing phases of other formulas, which is within the functional's error, so it is taken as level with them, which narrows the chemical potentials' range or fixes them. From its element at 0 K, whatever else that would form, it costs 0.42 eV less.", "At a charge of +1 the defect can capture an electron from the conduction-band bottom, which frees 1.20 eV. The atoms then move, by 3.5 amu^½ Å in mass-weighted distance, and give 0.25 eV to phonons, so the emission peaks at 0.95 eV. Of that relaxation, 0.08 eV is the correction for the cell's size, mostly for the ions' polarisation beyond it. The motion and its forces are only those within the cell. By the forces that set off that motion, the phonons' mean energy is 21 meV, and so the Huang–Rhys factor is 12. That makes the band 0.17 eV wide at half its height in the cold, and 0.28 eV at 300 K. The two states' parabolas cross 0.89 eV up, which is the classical barrier to capture without light. Any error in HSE06's gap passes into these energies. Stiff modes rule the phonons' mean energy, so the Huang–Rhys factor is a lower bound. In our tests in GaN, this method's emission peaks were 0.15 to 0.9 eV too low.", "That near the valence-band top, and at so high a charge, (+2/+1) may not lie in the gap at all, given the error of the correction for the cell's size.", "With the Fermi level at the valence-band top, the formation energy is 2.75 eV at a charge of +4 and 5.45 eV at −2. By these runs those charges are never stable, and in a larger cell the defect may not keep them.", "At a charge of +3, where it isn't stable, the last carriers may be the band's own, which only so small a cell holds near the defect. The size correction reaches 1.7 eV in the first supercell, so the energy at a charge of +3 is less sure. The level (+2/+1) lies inside r²SCAN's own valence band, and would leave the gap if it moved with that edge to HSE06's. The level (+1/0) lies inside r²SCAN's own valence band, and would leave the gap if it moved with that edge to HSE06's. The charge +1 is stable by only 0.06 eV, which is within this method's error, so it may not be stable at all. Each charge's spin was chosen in PBEsol, at a k-point that splits degenerate levels, so a higher one may be the true one. Only its likeliest places were calculated, so a lower one may have been missed. Only the nearest neighbours are listed, so longer bonds may be left out.", "Another form of this crystal is 3 meV per atom lower, so this one may be unstable to a distortion that this supercell can't hold."]}, "run_times": {"this_property": ["Our DFT code, r²SCAN single point, 2 runs (8 atoms): 8 s (54 k-points) and 12 s (256 k-points) on 4 vCPUs (AMD EPYC).", "Our DFT code, r²SCAN single point with band energies, 3 runs (8 atoms, 5×5×5 k-mesh): from 9 s (bands at 2 k-points) to 17 s (bands at 36 k-points) on 4 vCPUs (AMD EPYC), summing to 36 s.", "Our DFT code, HSE06 single point with band energies (8 atoms, 54 k-points, bands at 1 k-point): 26 s on 16 vCPUs (AMD EPYC).", "Our DFT code, r²SCAN DFPT Γ-point phonons, permittivity and Born charges with their ground state (8 atoms, 5×5×5 k-mesh, 7×7×7 k-mesh for the density and further k-points of its own for the field's response): 76 s on 16 vCPUs (AMD EPYC).", "pydefect, finite-size charge corrections, 39 runs: 2 to 4 s each on 4 vCPUs, summing to 1.7 min.", "Its runs, timed or not, include those on the perfect crystal, and any on an element, but not those behind its hull of competing phases."]}}